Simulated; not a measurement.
{"formula": "Na6MnCl8", "space_group": "Fm-3m", "property": "Bader charges", "method": {"name": "r²SCAN+U (U = 1.7 eV on Mn), with Bader's analysis of the density", "program": "our DFT code", "known_error": "In our tests on over 100 crystals, our DFT code's and VASP's mean charges of an element differed by 0.01 e in the median, and by about 0.3 e at most, in perchlorates, where our DFT code's match a calculation with all the electrons."}, "notes": ["A Bader charge is not an oxidation state: in a salt it's usually smaller, and in an alloy it also counts how the atoms share the space.", "Our own script averages the atoms' charges, and gives any maximum of the density on a bond between two like atoms of a non-metal or metalloid to those atoms.", "The remaining notes are on the crystal's structure and ground state.", "In our tests on five chlorides and bromides, the gap in r²SCAN with a U was up to 1.5 eV too narrow.", "r²SCAN+U can choose the wrong magnetic order, or give one to a crystal that really has none."], "caution": "The crystal's structure or ground state is in some doubt; see the notes after the results.", "values": {"mean_charges_e": {"Na": 0.88, "Mn": 1.45, "Cl": -0.84}, "mean_basin_volumes_Å3": {"Na": 9.2, "Mn": 11.4, "Cl": 34.4}}, "structure": {"cell": {"a": 11.17}, "sites": [["Na", "24d", 0, 0.25, 0.25], ["Mn", "4a", 0, 0, 0], ["Cl", "8c", 0.25, 0.25, 0.25], ["Cl", "24e", 0.2299, 0, 0]], "relaxed_in": "r²SCAN+U (U = 1.7 eV on Mn)", "starting_structure": "a measured one from the Crystallography Open Database"}, "ground_state": {"method": "r²SCAN+U", "program": "our DFT code", "energy_above_hull_meV_per_atom": 0, "magnetic_order": "antiferromagnetic", "kind_of_order_is_decided_in_this_method": false}, "notes_on_the_results": {"notes": ["The remaining notes are on the crystal's structure and ground state.", "The magnetic order is undecided, since the lowest states are too close to rank with confidence. The spins lie 7.9 Å or more apart and hardly couple, so they would be paramagnetic at all but the lowest temperatures.", "The gap depends on the order: in r²SCAN+U and on the same k-points, another state, with a net moment of 5.0 μB per formula unit, has a gap that is 0.13 eV narrower."]}, "run_times": {"this_property": ["Our DFT code, r²SCAN+U single point with Bader charges (30 atoms, 64 k-points, spin-polarised): 24 s on 16 vCPUs (AMD EPYC)."]}}